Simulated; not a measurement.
{"formula": "Mn14FeGa", "space_group": "Cmmm", "property": "magnetic ground state among collinear orders", "method": {"name": "r²SCAN", "program": "dft", "known_error": "On metals of V to Ni other than oxides and halides in our tests, it told rightly whether a magnet has a net moment or is an antiferromagnet in 82 of 96, made strong magnets' net moments 14% too large on average, and gave moments to 13 of 22 that have no magnetic order. Its competing phases and elements may have used any of our builds. Put on one zero, their energies agreed within 0.13 meV per atom in nine of ten, but about one magnetic run in fifty ended in another state."}, "notes": ["The moments are spins alone, and a site's is that within a sphere whose radius is about 0.4 of its atom's shortest bond.", "A label such as Mn2 counts that element's sites, in the structure's order.", "The polarisation is averaged over about 0.1 eV.", "Moments that are too large can reverse the polarisation's sign, as they do in iron.", "r²SCAN puts the magnetic metals Cr, Fe and Co too low in energy beside many of their compounds, so one that has been made can seem unstable, most of all where that element is among its competing phases.", "In our tests r²SCAN made most magnetic metals' net moments too large, a few by over half. A weak moment can be several times too large, and even a large one may not be real.", "r²SCAN's large moments on Mn made several metals' volumes over 5% too large in our tests."], "caution": "Some of these results are doubtful; see the notes after them.", "values": {"magnetic_order": "ferrimagnetic", "kind_of_order_is_decided_in_this_method": true, "net_moment_μB_per_formula_unit": 7.85, "magnetisation_T": 0.4, "site_moments_μB": {"Mn2": -3.77, "Mn1": -3.83, "Mn5": -3.77, "Mn3": 3.78, "Mn4": 3.49, "Mn6": 3.58, "Fe": 2.0, "Ga": -0.11}, "spin_polarisation_at_fermi_level_percent": 18, "list_of_orders": [{"order": "the ground state's order (spins opposed in none of the Fe–Mn6 pairs at 2.58 Å, all of the Mn4–Mn5 pairs at 2.60 Å, all of the Mn1–Mn3 pairs at 2.65 Å and all of the Mn2–Mn6 pairs at 2.67 Å)", "energy_meV_per_magnetic_atom": -231}, {"order": "spins opposed in all of the Fe–Mn6 pairs at 2.58 Å, all of the Mn4–Mn5 pairs at 2.60 Å, all of the Mn1–Mn3 pairs at 2.65 Å and all of the Mn2–Mn6 pairs at 2.67 Å (2.7 μB on Fe)", "energy_meV_per_magnetic_atom": -196}, {"order": "spins opposed in none of the Fe–Mn6 pairs at 2.58 Å, all of the Mn4–Mn5 pairs at 2.60 Å, none of the Mn1–Mn3 pairs at 2.65 Å and all of the Mn2–Mn6 pairs at 2.67 Å", "energy_meV_per_magnetic_atom": -178}, {"order": "parallel spins (2.8 μB on Fe)", "energy_meV_per_magnetic_atom": 0}, {"order": "Fe opposed to Mn (spins opposed in all of the Fe–Mn6 pairs at 2.58 Å, none of the Mn4–Mn5 pairs at 2.60 Å, none of the Mn1–Mn3 pairs at 2.65 Å and none of the Mn2–Mn6 pairs at 2.67 Å) (2.5 μB on Fe)", "energy_meV_per_magnetic_atom": 28}]}, "structure": {"cell": {"a": 6.116, "b": 8.653, "c": 8.624}, "sites": [["Mn", "2a", 0, 0, 0], ["Mn", "2b", 0.5, 0, 0], ["Mn", "4e", 0.25, 0.25, 0], ["Mn", "4f", 0.25, 0.25, 0.5], ["Mn", "8n", 0, 0.2529, 0.2556], ["Mn", "8o", 0.2541, 0, 0.2564], ["Fe", "2c", 0.5, 0, 0.5], ["Ga", "2d", 0, 0, 0.5]], "relaxed_in": "r²SCAN", "starting_structure": "a calculated one from the Alexandria database"}, "ground_state": {"method": "r²SCAN", "program": "dft", "energy_above_hull_meV_per_atom": 31}, "notes_on_the_results": {"notes": ["By their coarse meshes of k-points, the list's energies can be several meV off.", "The crystal's relaxation began in space group Amm2 with 16 atoms in the primitive cell, and ended within 0.03 Å of the higher symmetry of space group Cmmm.", "Spins are parallel out to 2.58 Å, and opposed in all of the Mn4–Mn5 pairs at 2.60 Å and in all of the Mn5–Mn6 pairs at 2.61 Å.", "This is the lowest state found from 85 collinear starts. The list's distances and energies, per Mn or Fe atom, are from rougher runs with fewer k-points, on one structure close to the final one. With the two compared states relaxed and with the full k-points, this state lies 39 meV per Mn or Fe atom below the state that parallel spins led to. Some spins of a parallel start turned over by themselves, so there is no relaxed parallel state to compare with. The list leaves out further states, from −169 up."]}}